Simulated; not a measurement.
{"formula": "BaTiSi3O9", "space_group": "P-6c2", "property": "vacancy", "of": {"defect": "Ti vacancy", "charge": 0}, "method": {"name": "r²SCAN supercell, relaxed in a fixed cell", "program": "dft", "known_error": "In 25 pure metals the vacancy's energy was 0.3 eV from the measured one on average and up to 1.1 eV off, and five vacancies other than O's in compounds with a gap were 0.2 to 1.1 eV too low; no alloy or metallic compound was checked, and of magnetic compounds only two oxides, whose O vacancies were 0.3 and 0.9 eV too high."}, "notes": ["Only the neutral defect was calculated, though in a crystal with a gap a charged one may cost less.", "The remaining notes are on the crystal's structure and ground state.", "In a wide-gap oxide of Ti, V, Nb, Ta, Mo or W, the gap in r²SCAN is typically 0 to 15% below the measured edge of absorption, by our tests."], "caution": "Some of these results are doubtful; see the notes after them.", "structure": {"cell": {"a": 6.653, "c": 9.797}, "sites": [["Ba", "2a", 0, 0, 0], ["Ti", "2c", "1/3", "2/3", 0], ["Si", "6k", 0.448, 0.0443, 0.25], ["O", "6k", 0.4123, 0.2722, 0.25], ["O", "12l", 0.0969, 0.4211, 0.1131]], "relaxed_in": "r²SCAN", "starting_structure": "a measured one from the Crystallography Open Database"}, "values": {"formation_energy_with_its_atom_put_in_its_element_eV": null, "element_as": null, "change_of_net_moment_muB": null}, "ground_state": {"method": "r²SCAN", "program": "dft", "energy_above_hull_meV_per_atom": 0, "magnetic_order": "none"}, "notes_on_the_results": {"notes": ["Those differ slightly, which adds to the error of any difference between the runs, and can by itself fail a check.", "Its energy isn't settled. Of the 48 atoms over 5.2 Å away, it moves 2 by more than the 0.5 Å that is allowed. The largest such move is Ba's 0.54 Å, so the supercell may be too small for it, or the crystal unstable. In a supercell of 84 atoms that repeats every 11.5 Å, the calculation gave 17.34 eV for the vacancy, against ω-Ti (space group P6/mmm, lower in r²SCAN than its usual form). A lone vacancy's energy in this crystal may be very different, so nothing here counts as a value. A learned potential (PET-OMat) gave DFT its first guess. Seven further starting structures for DFT had a new bond or two between the vacancy's anions, or one anion moved into the empty site. One of the first kind gave the lowest form, though those anions moved apart again."]}, "run_times": {"this_property": ["The learned potential PET-OMat, relaxations of a supercell with a vacancy (83 atoms, 1 defect position): 2.2 min on 16 vCPUs (AMD EPYC).", "r²SCAN relaxation in a fixed cell, 16 runs (9 k-points): from 18 s (83 atoms, 7 steps) to 2.3 min (83 atoms, spin-polarised, 18 steps) on 16 vCPUs, summing to 18 min.", "r²SCAN single point, 27 runs (83 atoms): from 16 s to 85 s (both of those: 9 k-points, spin-polarised) on 16 vCPUs, summing to 17 min.", "r²SCAN single point, 2 runs (28 atoms): 19 s (3×3×3 k-mesh) and 25 s (48 k-points) on 4 vCPUs (Intel Xeon).", "r²SCAN single point, 4 runs (83 atoms, 9 k-points, spin-polarised): 1.9 to 6.0 min each on 16 vCPUs, summing to 13 min.", "Together these used 14 vCPU-hours.", "Its runs, timed or not, include those on the perfect crystal, but not any shared ones behind its element's energy."]}}